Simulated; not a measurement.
{"formula": "Ca3PdAu8", "space_group": "R3m", "property": "electric field gradients and quadrupole couplings", "method": {"name": "r²SCAN", "program": "our DFT code", "known_error": "These runs use's own PAW data, which differ from the ground state's."}, "notes": ["The gradients are for atoms at rest. Vzz is the tensor's principal value of largest size. A coupling is the size of eQVzz/h, for the isotope's tabulated quadrupole moment Q (Stone, IAEA, INDC(NDS)-0833, 2021). A site's number counts its element's sites in the structure's order.", "Spin–orbit coupling is left out, which can move the gradients at and beside Au. In our tests it moved some heavy elements' by next to nothing, and Bi's in Bi₂Se₃ by over half."], "caution": "Some of these results are doubtful; see the notes after them.", "structure": {"cell": {"a": 5.551, "c": 27.39}, "sites": [["Ca", "3a", 0, 0, 0], ["Ca", "3a", 0, 0, 0.1306], ["Ca", "3a", 0, 0, 0.5224], ["Pd", "3a", 0, 0, 0.6412], ["Au", "3a", 0, 0, 0.32], ["Au", "3a", 0, 0, 0.82], ["Au", "9b", 0.1665, 0.8335, 0.4033], ["Au", "9b", 0.1679, 0.8321, 0.9037]], "relaxed_in": "r²SCAN", "starting_structure": "a calculated one from the Alexandria database"}, "values": {"sites": {"Ca1": {"Vzz_1e21_V_per_m2": 0.8, "asymmetry": 0.0, "isotope": "43Ca", "quadrupole_coupling_size_MHz": 0.786, "highest_NQR_line_MHz": 0.169}, "Ca2": {"Vzz_1e21_V_per_m2": null}, "Ca3": {"Vzz_1e21_V_per_m2": 0.64, "asymmetry": 0.0, "isotope": "43Ca", "quadrupole_coupling_size_MHz": 0.628, "highest_NQR_line_MHz": 0.135}, "Pd": {"Vzz_1e21_V_per_m2": -1.07, "asymmetry": 0.0, "isotope": "105Pd", "quadrupole_coupling_size_MHz": 17.1, "highest_NQR_line_MHz": 5.14}, "Au1": {"Vzz_1e21_V_per_m2": -22.2, "asymmetry": 0.0, "Vzz_axis": "along c", "isotope": "197Au", "quadrupole_coupling_size_MHz": 293, "highest_NQR_line_MHz": 147}, "Au2": {"Vzz_1e21_V_per_m2": -26.7, "asymmetry": 0.0, "Vzz_axis": "along c", "isotope": "197Au", "quadrupole_coupling_size_MHz": 352, "highest_NQR_line_MHz": 176}, "Au3": {"Vzz_1e21_V_per_m2": -23.7, "asymmetry": 0.51, "Vzz_axis": "at 34° to its shortest bond (to Au)", "isotope": "197Au", "quadrupole_coupling_size_MHz": 313, "highest_NQR_line_MHz": 163}, "Au4": {"Vzz_1e21_V_per_m2": -25.3, "asymmetry": 0.05, "Vzz_axis": "at 34° to its shortest bond (to Au)", "isotope": "197Au", "quadrupole_coupling_size_MHz": 334, "highest_NQR_line_MHz": 167}}}, "ground_state": {"method": "r²SCAN", "program": "our DFT code", "energy_above_hull_meV_per_atom": 68, "magnetic_order": "none"}, "notes_on_the_results": {"notes": ["In 10²¹ V/m², Vzz comes out as +0.1 (asymmetry 0.00) at Ca2. That isn't given as a value, since it changes much with the k-points.", "By Löwdin's projections in our DFT code, Au2's d orbitals hold 9.70 electrons, and dxy + dx²−y² − (dxz + dyz)/2 − dz² is +0.03, with z along the axis of Vzz; Au3's d orbitals hold 9.70 electrons, and dxy + dx²−y² − (dxz + dyz)/2 − dz² is +0.03, with z along the axis of Vzz; Au4's d orbitals hold 9.69 electrons, and dxy + dx²−y² − (dxz + dyz)/2 − dz² is +0.03, with z along the axis of Vzz. These counts move charge from anions to cations, so they compare only between sites with like neighbours, and to about 0.03 electron. A positive imbalance makes Vzz more positive, but uneven p orbitals, which aren't counted, often outweigh it.", "The gradient at Pd is what is left of large parts that cancel. In our repeats of gradients over 0.3 × 10²¹ V/m² that passed our other checks, our DFT code's and VASP's sizes differed by over a quarter at 3 of 36 sites of Pd.", "The gradient at Au1, Au2, Au3 and Au4 is less sure than the known error says. Those of linear gold(I) were 11 to 38% too small, and those of square-planar gold(III) up to 1.9 mm/s off, most of all where the measured one is near zero.", "At Ca1, Ca3 and Pd, a coarser mesh of k-points may change the gradient by up to a quarter, or by 0.04 × 10²¹ V/m² where it is small."]}, "run_times": {"this_property": ["Our DFT code, r²SCAN single point with electric field gradients (12 atoms, 864 k-points): 4.4 min on 4 vCPUs (Intel Xeon).", "Our DFT code, r²SCAN single point with electric field gradients on a coarser k-mesh as a check (12 atoms, 392 k-points): 67 s on 4 vCPUs (Intel Xeon).", "Our DFT code, r²SCAN single point (12 atoms, 392 k-points): 90 s on 4 vCPUs (Intel Xeon).", "Together these used 28 vCPU-minutes."]}}